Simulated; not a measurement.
{"formula": "Cu3SbSe3", "space_group": "Pnma", "property": "point defect", "of": {"defect": "F on Se's site", "site": ["Se", "8d", 0.1576, 0.0598, 0.8449]}, "method": {"name": "r²SCAN supercell at one k-point, searched from several starting structures in PBEsol, corrected for its size, and set against HSE06's band edges", "program": "VASP 6.6.1, with our DFT code for the band edges and the permittivity, and pydefect 0.10.1 for the correction"}, "notes": ["F₂ is taken as no richer than at 1000 K and 1 bar, and all else is at 0 K.", "Only the nearest neighbours are listed, so longer bonds may be left out.", "The remaining notes are on the crystal's structure and ground state.", "r²SCAN puts Cu's and Ag's filled d levels too high, so such a compound's gap is typically 0.6 to 1.1 eV too narrow, and can close."], "caution": "Some of these results are doubtful; see the notes after them.", "structure": {"cell": {"a": 8.017, "b": 10.604, "c": 6.829}, "sites": [["Cu", "4c", 0.209, 0.25, 0.0532], ["Cu", "8d", 0.1034, 0.0508, 0.2269], ["Sb", "4c", 0.2472, 0.25, 0.6165], ["Se", "4c", 0.0089, 0.25, 0.3555], ["Se", "8d", 0.1576, 0.0598, 0.8449]], "relaxed_in": "r²SCAN", "starting_structure": "a measured one from the Crystallography Open Database"}, "values": {"host_band_gap_eV": 1.32, "stable_charges": [1, -1], "transition_levels": [{"charges": "+1/-1", "above_valence_band_eV": 0.7, "below_conduction_band_eV": 0.61}], "formation_energy_with_fermi_level_at_valence_band_top_eV": {"+1": 0.77, "-1": 2.18}, "formation_energy_with_fermi_level_in_mid_gap_eV": 1.43, "growth_for_these_energies": {"favours_the_defect": "most", "chemical_potentials_from_elements_at_0_K_eV": {"F": -3.29, "Se": -0.48}, "in_equilibrium_with": ["the phases into which the crystal would decompose, in its place", "elemental Cu", "solid Cu₃Se₂ from the Materials Project", "solid CuSbSe₂ from the Materials Project", "solid SbF₃ from the Materials Project"]}}, "ground_state": {"method": "r²SCAN", "program": "our DFT code", "energy_above_hull_meV_per_atom": 31, "magnetic_order": "none"}, "notes_on_the_results": {"notes": ["Charges from +1 to −1 were calculated, in a supercell of 56 atoms whose images lie 10.5 Å apart. There, at one mean-value k-point, away from Γ, VASP relaxed 13 defect structures with PBEsol, and then, with r²SCAN, the best at each charge that the defect held. A relaxation stops, often at its first step in the second functional, once it is predicted to gain under 4 meV more in the first or 8 meV in the second, and that gain is counted. One that runs out of steps may have up to 50 meV left. The size correction (after Kumagai and Oba) uses a static permittivity of 12.2 to 18.9 by axis. Of two sites it is on the one that is lowest at a charge of +1, by 0.16 eV in PBEsol. Its other charges were started only there, and on another site its levels may differ.", "Aligned by the mean electrostatic potential, HSE06's valence-band top lies 0.57 eV below r²SCAN's, and its conduction-band bottom 0.02 eV above r²SCAN's, whose gap is 0.73 eV with the supercell's settings. These values leave out spin–orbit coupling, which narrows the ground state's gap by 0.03 eV. Unless it is said below, a deep level stays put while those edges move, so its depth changes by that edge's shift.", "The level (+1/−1) takes more than one electron at once (negative U), and there the charge 0 lies 0.59 eV higher by a hydrogen-like estimate.", "At a charge of +1, it has 1 Sb at 2.00 Å and 1 Cu at 2.40 Å, where Se had 4 Cu at 2.39 to 2.65 Å and 1 Sb at 2.65 Å (of which 3 Cu are now 3.33 to 3.97 Å away), and lies 0.9 Å off the site, and one Cu atom has moved 1.1 Å away from the defect's site. At a charge of −1, it has 2 Cu at 1.99 to 2.68 Å and 1 Sb at 2.29 Å, where Se had 4 Cu at 2.39 to 2.65 Å and 1 Sb at 2.65 Å (of which 2 Cu are now 2.93 to 3.42 Å away and 1 Sb is now 3.26 Å away), and lies 1.3 Å off the site, and one Cu atom has moved 1.4 Å off its site.", "These energies put the crystal 31 meV per atom above its competing phases of other formulas, so it is taken as level with them, which narrows the chemical potentials' range or fixes them."], "on_the_method": {"known_error": "Twenty donors' levels were 0.15 eV from measured ones on average, but the seven deeper than 0.1 eV were 0.4 off and the worst 1.4; formation energies were 0.5 eV off for Schottky and Frenkel pairs, nearly all in halides, and a like calculation of neutral oxygen vacancies was 0.8 eV off."}}, "run_times": {"this_property": ["Our DFT code, HSE06 single point with band energies (28 atoms, 36 k-points, bands at 4 k-points): 9.9 min on 32 vCPUs (AMD EPYC).", "Our DFT code, r²SCAN single point with band energies (28 atoms, 54 k-points, bands at 4 k-points): 16 s on 16 vCPUs (AMD EPYC).", "Our DFT code, r²SCAN DFPT Γ-point phonons, permittivity and Born charges with their ground state (28 atoms, 54 k-points, further k-points of its own for the field's response): 7.7 min on 16 vCPUs (AMD EPYC).", "pydefect, finite-size charge corrections, 11 runs: 2 to 3 s each on 4 vCPUs (Intel Xeon), summing to 25 s.", "Its runs, timed or not, include those on the perfect crystal, and any on an element, but not those behind its hull of competing phases."]}}